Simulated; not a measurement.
{"formula": "Cu2CdO4", "space_group": "I4_1/a", "property": "surface energy and band edges", "of": {"face": "(1 1 0)", "termination": "half a plane of Cu, with O at 0.45 Å beneath it as cut"}, "method": {"name": "r²SCAN on a slab, with HSE06 for the band edges that are marked so", "program": "dft"}, "notes": ["The cut leaves half of one plane on each side, and a face that ends in a whole plane can have very different values.", "The cut breaks 10.7 Cd–O (2.39 to 2.42 Å) and 10.7 Cu–O (1.83 Å) bonds per nm², for the two new faces together.", "The slab is bare and stoichiometric. A learned potential (PET-OMat) chose its cut and starting positions, from which r²SCAN relaxed it, with its middle held.", "The remaining notes are on the crystal's structure and ground state.", "The gap of an oxide of Zn, Cd, In or tetravalent Sn in r²SCAN is often half the real one."], "caution": "Some of these results are doubtful; see the notes after them.", "values": {"surface_energy_J_per_m2": null, "ionisation_energy_eV": null, "electron_affinity_eV": null}, "structure": {"origin_choice": 2, "cell": {"a": 5.648, "c": 9.355}, "sites": [["Cu", "8c", 0, 0, 0], ["Cd", "4b", 0, 0.25, 0.625], ["O", "16f", 0.1422, 0.0284, 0.8251]], "relaxed_in": "r²SCAN", "starting_structure": "a calculated one from the Materials Project", "slab": {"atoms": 140, "thickness_A": 20.0, "surface_cell": {"a": 6.15, "b": 12.3, "gamma": 81.0}}}, "ground_state": {"method": "r²SCAN", "program": "dft", "energy_above_hull_meV_per_atom": 0, "magnetic_order": "none"}, "notes_on_the_results": {"notes": ["Relaxing forms new O–O bonds of 1.32 Å, as in O₂ or its anion, but the run has none of the spin that those have. So its figures are unreliable, and none is given as a value."], "on_the_method": {"known_error": "None applies, since it gives no value."}}, "run_times": {"this_property": ["The learned potential PET-OMat, first guess at the structure, which DFT may not use (14 atoms): 14 s on 4 vCPUs (AMD EPYC).", "The learned potential PET-OMat, screening and relaxations of candidate slabs, 3 runs (at most 128 atoms): from 58 s (1 face) to 6.7 min (12 faces) on 16 vCPUs (AMD EPYC), summing to 10 min.", "r²SCAN single point, 26 runs: from 16 s (14 atoms, 210 k-points) to 13 min (140 atoms, 54 k-points, cell with vacuum) on 16 vCPUs (AMD EPYC), summing to 88 min.", "r²SCAN single point, 2 runs (14 atoms): 16 s (225 k-points) and 19 s (175 k-points) on 4 vCPUs (AMD EPYC).", "r²SCAN relaxation in a fixed cell, 9 runs (cell with vacuum): from 67 s (70 atoms, 12 k-points, 6 steps) to 7.0 min (140 atoms, 24 k-points, 5 steps) on 16 vCPUs (AMD EPYC), summing to 29 min.", "HSE06 single point with band energies (14 atoms, 5×5×5 k-mesh, bands at 1 k-point): 26 s on 16 vCPUs (AMD EPYC).", "r²SCAN single point with band energies (14 atoms, 5×5×5 k-mesh, bands at 1 k-point): 8 s on 4 vCPUs (AMD EPYC).", "r²SCAN single point with band energies (140 atoms, 54 k-points, bands at 17 k-points, cell with vacuum): 15 min on 16 vCPUs (AMD EPYC).", "HSE06 single point, 3 runs (8 k-points, cell with vacuum): from 6.6 min (70 atoms) to 14 min (84 atoms) on 16 vCPUs (AMD EPYC), summing to 32 min.", "Together these used 47 vCPU-hours.", "These runs were for 6 cuts of its faces together."]}}